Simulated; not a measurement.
{"formula": "NbS3", "space_group": "P2_1/c", "property": "point defect", "of": {"defect": "Nb vacancy", "site": ["Nb", "4e", 0.3508, 0.6351, 0.3231]}, "method": {"name": "HSE06 supercell at one k-point, with the atoms held where r²SCAN+rVV10 left them after a search in PBEsol, and corrected for its size", "program": "VASP 6.6.1, with our DFT code for the band gap and the permittivities, and pydefect 0.10.1 for the correction"}, "notes": ["Charges from +3 to −1 were calculated, in a supercell of 128 atoms whose images lie 12.1 Å apart. There, at one mean-value k-point, away from Γ, VASP relaxed 16 defect structures with PBEsol, and then, with r²SCAN+rVV10, the best at each charge that the defect held. A relaxation stops, often at its first step in the second functional, once it is predicted to gain under 4 meV more in the first or 8 meV in the second, and that gain is counted. One that runs out of steps may have up to 50 meV left. The size correction (after Kumagai and Oba) uses a static permittivity of 6.5 to 13.2 by axis. Of two sites it is on the one that is lowest at a charge of +1, by 0.04 eV in PBEsol. Its other charges were started only there, and on another site its levels may differ."], "caution": "Some of these results are doubtful; see the notes after them.", "structure": {"cell": {"a": 6.755, "b": 4.995, "c": 18.222, "beta": 90.07}, "sites": [["Nb", "4e", 0.0973, 0.1346, 0.1723], ["Nb", "4e", 0.3508, 0.6351, 0.3231], ["S", "4e", 0.1144, 0.6348, 0.2184], ["S", "4e", 0.1328, 0.0729, 0.9184], ["S", "4e", 0.1324, 0.6701, 0.9219], ["S", "4e", 0.3661, 0.135, 0.272], ["S", "4e", 0.3763, 0.1646, 0.5928], ["S", "4e", 0.3772, 0.5673, 0.5937]], "relaxed_in": "r²SCAN+rVV10", "starting_structure": "a calculated one from the Open Quantum Materials Database"}, "values": {"stable_charges": null, "transition_levels": null}, "ground_state": {"method": "r²SCAN+rVV10", "program": "our DFT code", "energy_above_hull_meV_per_atom": 21, "magnetic_order": "none"}, "notes_on_the_results": {"notes": ["VASP then ran HSE06 on five of the defect's structures and on the perfect cell, with the atoms held. Those are the states that were stable in r²SCAN or might become so, and the hybrid hasn't tested any other charge. The valence-band top is the perfect cell's highest level, moved by r²SCAN's step from its k-point to the true top, and the gap of 1.1 eV is HSE06's by our DFT code.", "Its levels in HSE06 aren't settled, since not every run finished soundly.", "Counting from the valence-band top, the study from r²SCAN+rVV10's energies, in the same gap, has (+3/0) at 0.51 eV. Not all of that study's levels are settled.", "These further numbers aren't settled. By HSE06's own states, at +2, +1, 0 and −1, (+2/+1) lies 0.08 eV above the valence-band top, (+1/0) lies 0.32 eV above the valence-band top and (0/−1) lies 0.05 eV below the conduction-band bottom. The energy of so spread a hole depends on the cell. At its one k-point, the perfect crystal's highest filled level lies 0.06 eV below the valence-band top, and the hole gains up to 0.05 eV by exchange with itself.", "The remaining notes are on the crystal's structure and ground state.", "The crystal lies 21 meV per atom above another structure of this formula, one from the Materials Project in space group P2_1/m.", "In r²SCAN+rVV10, a gap as narrow as this crystal's is often half the real one, or less."], "on_the_method": {"known_error": "This sort of defect wasn't checked systematically, but donors' levels deeper than 0.1 eV were 0.3 eV from measured ones on average, and anion vacancies' 0.5 eV."}}, "run_times": {"this_property": ["Our DFT code, r²SCAN single point (32 atoms, 16 k-points): 17 s on 4 vCPUs (AMD EPYC).", "Our DFT code, r²SCAN single point (32 atoms, 60 k-points): 17 s on 16 vCPUs (AMD EPYC).", "Our DFT code, r²SCAN single point with band energies, 3 runs (32 atoms, 40 k-points): from 16 s (bands at 9 k-points) to 35 s (bands at 97 k-points) on 16 vCPUs (AMD EPYC), summing to 74 s.", "Our DFT code, HSE06 single point with band energies (32 atoms, 24 k-points, bands at 2 k-points): 5.5 min on 32 vCPUs (AMD EPYC).", "Our DFT code, r²SCAN single point with band energies (32 atoms, 36 k-points, bands at 4 k-points): 10 s on 16 vCPUs (AMD EPYC).", "Our DFT code, r²SCAN DFPT Γ-point phonons, permittivity and Born charges with their ground state (32 atoms, 60 k-points, further k-points of its own for the field's response): 9.7 min on 16 vCPUs (AMD EPYC).", "pydefect, finite-size charge corrections, 19 runs: 2 to 5 s each on 4 vCPUs, summing to 50 s.", "Its runs, timed or not, include those on the perfect crystal, and the semilocal search for the defect's structures."]}}